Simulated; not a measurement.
{"formula": "MgSiO3", "space_group": "P2_1/c", "property": "point defect", "of": {"defect": "interstitial Si"}, "method": {"name": "HSE06 supercell at one k-point, with the atoms relaxed from where r²SCAN left them after a search in PBEsol, and corrected for its size, with r²SCAN's changes of energy in a larger supercell of 160 atoms", "program": "VASP 6.6.1, with our DFT code for the band gap and the permittivities, and pydefect 0.10.1 for the correction", "known_error": "This sort of defect wasn't checked systematically, but donors' levels deeper than 0.1 eV were 0.3 eV from measured ones on average, and anion vacancies' 0.5 eV; those tests had no larger supercell and no relaxation in the hybrid."}, "notes": ["Charges from +4 to 0 were calculated, in a supercell of 80 atoms whose images lie 9.6 Å apart. There, at one mean-value k-point, away from Γ, VASP relaxed 74 defect structures with PBEsol, and then, with r²SCAN, the best at each charge that the defect held. A relaxation stops, often at its first step in the second functional, once it is predicted to gain under 4 meV more in the first or 8 meV in the second, and that gain is counted. One that runs out of steps may have up to 50 meV left. The size correction (after Kumagai and Oba) uses a static permittivity of 6.0 to 7.5 by axis.", "The remaining notes are on the crystal's structure and ground state.", "The gap in r²SCAN is typically 20 to 30% too narrow, by our tests."], "caution": "Some of these results are doubtful; see the notes after them.", "values": {"host_band_gap_eV": 6.73, "stable_charges": [4, 2, 0], "further_charges_may_be_stable": true, "transition_levels": [{"charges": "+4/+2", "above_valence_band_eV": 2.92, "below_conduction_band_eV": 3.82}, {"charges": "+2/0", "above_valence_band_eV": 4.52, "below_conduction_band_eV": 2.21}]}, "structure": {"cell": {"a": 9.375, "b": 8.81, "c": 5.166, "beta": 103.28}, "sites": [["Mg", "4e", 0.2441, 0.0127, 0.4573], ["Mg", "4e", 0.2489, 0.6536, 0.4652], ["Si", "4e", 0.0536, 0.1629, 0.825], ["Si", "4e", 0.4567, 0.159, 0.2527], ["O", "4e", 0.1057, 0.193, 0.1543], ["O", "4e", 0.1239, 0.6604, 0.7474], ["O", "4e", 0.1344, 0.0176, 0.7447], ["O", "4e", 0.3665, 0.6604, 0.1797], ["O", "4e", 0.3769, 0.5009, 0.6979], ["O", "4e", 0.3938, 0.2185, 0.5115]], "relaxed_in": "r²SCAN", "starting_structure": "a measured one from the Crystallography Open Database"}, "ground_state": {"method": "r²SCAN", "program": "our DFT code", "energy_above_hull_meV_per_atom": 0, "magnetic_order": "none"}, "notes_on_the_results": {"notes": ["VASP then relaxed the perfect cell and five of the defect's structures in HSE06, on the same lattice. The perfect cell's atoms moved by up to 0.01 Å, which gained 0.02 eV, and the defect's structures were given the same moves beforehand. The valence-band top is the perfect cell's highest level, moved by r²SCAN's step from its k-point to the true top. The gap of 6.73 eV is HSE06's by our DFT code on r²SCAN's structure, plus the 0.01 eV by which relaxing widened it at the cell's k-point.", "With r²SCAN, VASP also relaxed the states that are stable or nearly so in a larger supercell, of 160 atoms whose images lie 12.3 Å apart, and corrected them likewise. That changed their energies by +0.02 eV at +4, −0.04 eV at +3, +0.05 eV at +2, −0.03 eV at +1 and −0.05 eV at 0. HSE06 wasn't run in that cell, and its energies at those charges are given the same changes.", "As the Fermi level rises through the gap, the defect's charge goes from +4 to +2, then 0. (+4/+2) lies 2.92 eV above the valence-band top and 3.82 eV below the conduction-band bottom. It takes more than one electron at once (negative U), and there the charge +3 lies 0.16 eV higher. (+2/0) lies 4.52 eV above the valence-band top and 2.21 eV below the conduction-band bottom. It takes more than one electron at once (negative U), and there the charge +1 lies 0.10 eV higher. No negative state was found to be stable in the gap.", "Counting from the valence-band top, the study from r²SCAN's energies, in HSE06's gap of 6.72 eV on r²SCAN's structure, has (+4/+2) at 2.91 eV; (+2/0) at 4.53 eV.", "At a charge of +2, it has 3 O at 1.76 to 1.81 Å. At a charge of 0, it has 2 O at 1.80 to 1.90 Å, and 2 O atoms have moved 0.6 to 0.7 Å away from it. At a charge of +4, it has 4 O at 1.63 to 1.69 Å, and one Mg atom has moved 2.0 Å away from it.", "The defect's own relaxation in HSE06 gained 0.03 eV at +4, 0.10 eV at +3, 0.01 eV at +2, 0.03 eV at +1 and 0.03 eV at 0.", "The following capture's numbers are only for information, and aren't settled, since one of its two states isn't counted as stable. At a charge of +4 the defect can capture an electron from the conduction-band bottom, which frees 3.66 eV. The atoms then move, by 4.3 amu^½ Å in mass-weighted distance, and give 2.16 eV to phonons, so the emission peaks at 1.50 eV. Of that relaxation, 0.43 eV is the correction for the cell's size, mostly for the ions' polarisation beyond it. The motion and its forces are only those within the cell. By the forces that set off that motion, the phonons' mean energy is 29 meV, and so the Huang–Rhys factor is 74. That makes the band 0.59 eV wide at half its height in the cold, and 0.83 eV at 300 K. The two states' parabolas cross 0.26 eV up, which is the classical barrier to capture without light. Any error in HSE06's gap passes into these energies. This capture is at the level (+4/+3), 3.08 eV above the valence-band top and 3.66 eV below the conduction-band bottom. That isn't among the levels above, since the state at a charge of +3 misses being stable by 0.16 eV where it comes nearest. In that state, with one unpaired electron and 68% of the atoms' spin on one Si and one O, it has 3 O at 1.66 to 1.75 Å, and one Mg atom has moved 1.9 Å away from it.", "At a charge of +4 at least one starting structure didn't settle, or rearranged the whole cell, and is left out. No run was made at a negative charge, since the search stops where PBEsol shows no level of the defect's own for more electrons, so such a state isn't ruled out.", "Each charge's spin was chosen at a k-point that splits degenerate levels, and in PBEsol unless another came close there, so a higher one may be the true one. Only its likeliest places were calculated, so a lower one may have been missed. At a charge of +4 it has pushed one Mg so far that it may have taken that atom's site, and left that atom as the interstitial. The two may then cost less apart. Only the nearest neighbours are listed, so longer bonds may be left out.", "HSE06 often makes so wide a gap too narrow, by a few tenths of an eV or, in the widest, by over 2 eV, so levels may lie further from one edge or both than is given, and one just inside the true gap may be missed."]}, "run_times": {"this_property": ["Our DFT code, r²SCAN single point (40 atoms, 24 k-points): 24 s on 4 vCPUs (Intel Xeon 6975P-C).", "Our DFT code, HSE06 single point with band energies (40 atoms, 16 k-points, bands at 4 k-points): 3.5 min on 16 vCPUs (AMD EPYC).", "Our DFT code, r²SCAN single point with band energies (40 atoms, 54 k-points, bands at 4 k-points): 43 s on 4 vCPUs (AMD EPYC 7R13).", "Our DFT code, r²SCAN DFPT Γ-point phonons, permittivity and Born charges with their ground state (40 atoms, 24 k-points, further k-points of its own for the field's response): 2.1 min on 16 vCPUs (AMD EPYC).", "pydefect, finite-size charge corrections, 64 runs: 2 to 3 s each on 4 vCPUs, summing to 2.5 min.", "Its runs, timed or not, include those on the perfect crystal, and the semilocal search for the defect's structures."]}}